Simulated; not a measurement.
{"formula": "Li2O2", "space_group": "R3m", "property": "effective masses", "method": {"name": "r²SCAN without spin–orbit coupling or phonons, as the bare bands' conductivity masses, averaged over each edge's carriers at 300 K", "program": "The DFT code and BoltzTraP2 26.3.1", "known_error": "In our tests against HSE06 with spin–orbit coupling, r²SCAN's mean masses were 8% off for the electrons of 12 semiconductors and 13% off for the holes of nine, which were mostly too light."}, "notes": ["A carrier's mass is the harmonic mean over directions.", "The distance to the next band is the least at one k-point, among the states within 0.1 eV of the edge.", "Coordinates of k are in the reciprocal axes of the conventional cell.", "The remaining notes are on the crystal's structure and ground state.", "The gap in r²SCAN is typically 20 to 30% too narrow, by our tests."], "caution": "The crystal's structure or ground state is in some doubt; see the notes after the results.", "structure": {"cell": {"a": 3.085, "c": 11.797}, "sites": [["Li", "3a", 0, 0, 0], ["Li", "3a", 0, 0, 0.182], ["O", "3a", 0, 0, 0.4458], ["O", "3a", 0, 0, 0.5758]], "relaxed_in": "r²SCAN", "starting_structure": "a calculated one from the Alexandria database"}, "values": {"electron_mass_mₑ": 0.9, "electron_masses_by_direction_mₑ": {"in the ab plane": 2.5, "along c": 0.39}, "electron_density_of_states_mass_mₑ": 1.3, "effective_density_of_conduction_states_at_300_K_per_cm3": 3.7e+19, "conduction_bottom_at": "zone-boundary point k = (0, 0, 1.5)", "distance_to_the_next_conduction_band_eV": 4.78, "hole_mass_mₑ": 2.5, "hole_masses_by_direction_mₑ": {"in the ab plane": 2.0, "along c": 4.8}, "hole_density_of_states_mass_mₑ": 9.3, "effective_density_of_valence_states_at_300_K_per_cm3": 7.1e+20, "valence_top_at": "zone-boundary point k = (0, 0, 1.5)", "distance_to_the_next_valence_band_eV": 0.0}, "ground_state": {"method": "r²SCAN", "program": "dft", "energy_above_hull_meV_per_atom": 74, "magnetic_order": "none"}, "notes_on_the_results": {"notes": ["Two bands meet at the valence top, to within 5 meV.", "The remaining notes are on the crystal's structure and ground state.", "The crystal lies 74 meV per atom above another structure of this formula, one from the Materials Project in space group P6_3/mmc."]}, "run_times": {"this_property": ["r²SCAN single point with band energies, 6 runs (4 atoms, 320 k-points): from 4 s (bands at 1 k-point) to 7 s (bands at 250 k-points) on 4 vCPUs, summing to 35 s.", "BoltzTraP2, band interpolation and Boltzmann transport (4 atoms, 3 bands, 666 irreducible k-points): 20 s on 4 vCPUs (AMD EPYC).", "Together these used 3.7 vCPU-minutes."]}}